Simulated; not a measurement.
{"material": "amorphous Sc₃₈Ta₃₄Zr₂₈ oxide", "family": "amorphous high-κ oxides", "design": {"base": "Ta", "second": "Zr", "second_percent": 28, "third": "Sc", "third_percent": 38, "fourth": null, "fourth_percent": 0, "nitrogen": 0}, "nominal_atomic_percent": {"O": 66.44, "Sc": 12.75, "Ta": 11.41, "Zr": 9.4}, "method": "One cell of this glass, which learned potentials quenched from the melt and DFT then relaxed. One cell's values scatter about the glass's. Springs kept the hot anions from pairing. So fast a quench leaves more disorder than a real glass has, and the composition may really crystallise or unmix. VASP then calculated the cells in r²SCAN+rVV10 at one k-point, without spin. A cell counts as relaxed if no force is over 0.15 eV/Å. A learned potential proposes how the ions follow a strain or a field, and directions in which it slides are pinned. That can leave one cell's modulus a fifth too high. The moduli are Voigt's averages, an upper bound. Neighbours are counted within 1.32 times the cation's usual distance to its three nearest anions, and their means are over the cations. The mean bond length averages each kind of bond's median. The formation energy is from the elements' crystals and molecules, whose runs had their own cutoff and k-meshes, with no correction. The electrons' responses are plain r²SCAN's. The spectrum is of independent electrons on a finer mesh, with the empty bands raised by HSE06's shift. Tauc's line is fitted where α is 30,000 to 200,000 per cm, and no gap is given where it ends well below the cells' lowest transitions. The index is at 633 nm, from ε∞ in a finite field, with that spectrum's dispersion.", "check_against_measurements": {"summary": "Against measurements on dense films and bulk glasses of oxides and oxynitrides, this method's mean error, and its root-mean-square error in a change, were: density 1% low and 5% (45 cases); Young's modulus 18% low and 21% (29 cases); index 1% high and 3% (34 cases); dielectric constant κ 3% low and 37% (76 cases); Tauc gap 13% low and 23% (31 cases, and 1 with no value). Over amorphous materials of all sorts, they were 1% high and 2% for 50 bond lengths, and 1% high and 13% for 53 coordination numbers. No formation energy or thermal conductivity was compared.", "properties": {"density": {"bar": "met", "least_change_taken_as_resolved": "12%"}, "Young's modulus": {"bar": "missed, with an error in a change of 21% (23% among films), against a bar of 11% and 64% for predicting no change", "least_change_taken_as_resolved": "26%"}, "refractive index": {"bar": "missed, with an error in a change of 4.1% among films, against a bar of 3.5% and 19% for predicting no change", "least_change_taken_as_resolved": "7%"}, "dielectric constant κ": {"bar": "missed, with an error in a change of 37% (45% among films), against a bar of 15% and 90% for predicting no change", "least_change_taken_as_resolved": "57%"}, "Tauc gap": {"bar": "missed, with an error in a change of 23%, against a bar of 9% and 39% for predicting no change", "least_change_taken_as_resolved": "26%"}, "mean bond length": {"bar": "missed, with an error in a change of 2.7% among films, against a bar of 2% and 22% for predicting no change", "least_change_taken_as_resolved": "4%"}, "mean coordination number": {"bar": "missed, with an error in a change of 13% (15% among films), against a bar of 10% and 69% for predicting no change", "least_change_taken_as_resolved": "17%"}}}, "atoms_in_the_cell": {"O": 67, "Sc": 13, "Ta": 11, "Zr": 10}, "density_g_per_cm3": 6.184, "youngs_modulus_gpa": 127.947, "mean_coordination": 6.118, "mean_bond_length_angstrom": 2.08, "formation_energy_ev_per_atom": -3.495, "bulk_modulus_gpa": 91.322, "shear_modulus_gpa": 50.512, "failures": [], "structure_from_the_learned_potential": {"cubic_cell_side_angstrom": 10.715, "positions_angstrom": {"O": [[6.529, 7.641, 0.976], [0.004, 6.973, 3.7], [0.932, 4.213, 0.407], [3.843, 2.289, 7.521], [8.177, 8.255, 7.215], [5.905, 4.565, 7.158], [8.085, 0.175, 2.356], [3.576, 5.417, 6.994], [8.055, 5.862, 2.293], [6.449, 10.227, 7.246], [9.543, 3.02, 2.222], [2.577, 5.731, 2.359], [2.762, 3.265, 1.957], [2.805, 9.262, 3.169], [8.603, 5.538, 6.899], [7.24, 2.342, 3.577], [3.703, 9.837, 8.48], [3.62, 1.101, 4.048], [5.147, 5.407, 1.557], [8.86, 8.522, 1.667], [0.841, 4.954, 5.909], [0.009, 9.865, 3.239], [1.249, 1.362, 8.803], [5.008, 10.07, 1.512], [7.015, 6.901, 4.904], [2.654, 0.101, 0.04], [5.052, 8.117, 6.359], [1.59, 1.725, 5.694], [6.522, 9.514, 9.628], [5.109, 2.683, 2.127], [8.706, 8.762, 4.497], [9.901, 1.424, 4.729], [3.596, 4.313, 4.588], [1.095, 9.14, 0.999], [10.573, 7.308, 6.551], [0.273, 9.799, 8.33], [6.071, 4.713, 3.76], [7.426, 3.577, 1.064], [9.0, 3.079, 9.532], [5.441, 9.523, 4.17], [6.628, 2.191, 8.298], [9.11, 0.043, 10.328], [2.33, 7.304, 5.429], [3.452, 5.402, 9.99], [2.88, 9.773, 5.813], [3.483, 7.816, 0.511], [0.371, 10.059, 5.716], [0.767, 3.868, 3.666], [10.497, 2.881, 7.29], [5.544, 1.859, 5.55], [6.722, 1.187, 0.249], [2.094, 3.964, 8.391], [8.837, 0.574, 7.342], [0.154, 5.399, 8.744], [8.18, 5.717, 9.509], [9.071, 8.167, 9.728], [5.354, 7.211, 8.791], [8.151, 2.992, 6.315], [0.144, 1.852, 0.311], [1.252, 1.233, 2.576], [10.691, 6.731, 0.895], [4.145, 2.496, 10.086], [4.498, 6.866, 3.957], [1.923, 7.329, 8.286], [5.955, 4.309, 9.774], [7.455, 0.192, 5.026], [8.997, 4.726, 4.407]], "Sc": [[3.529, 2.424, 5.564], [5.663, 0.961, 3.719], [6.986, 9.735, 0.908], [0.52, 10.625, 10.301], [8.443, 6.769, 0.518], [3.262, 1.062, 9.003], [6.308, 6.649, 2.843], [1.906, 5.989, 0.423], [8.764, 1.923, 0.508], [1.642, 5.759, 4.166], [5.293, 5.63, 5.59], [6.948, 8.947, 5.599], [5.019, 6.51, 10.585]], "Ta": [[9.045, 10.599, 3.915], [10.58, 8.175, 2.149], [1.731, 5.603, 7.483], [7.878, 3.918, 2.946], [0.85, 2.939, 1.965], [5.269, 8.944, 8.192], [7.084, 1.507, 6.642], [4.073, 4.356, 2.717], [5.781, 2.758, 0.36], [3.903, 8.52, 4.725], [3.24, 9.495, 1.248]], "Zr": [[9.062, 6.709, 5.157], [0.318, 3.284, 9.35], [7.624, 4.151, 8.235], [9.415, 6.821, 8.285], [1.705, 0.238, 4.249], [1.398, 8.651, 6.842], [0.131, 0.847, 7.078], [10.219, 3.381, 5.358], [8.343, 9.786, 8.665], [4.281, 4.075, 8.496]]}}, "structure_relaxed_by_dft": {"cubic_cell_side_angstrom": 10.698, "positions_angstrom": {"O": [[6.518, 7.641, 0.983], [0.015, 6.961, 3.711], [0.925, 4.22, 0.404], [3.83, 2.283, 7.503], [8.183, 8.243, 7.192], [5.9, 4.558, 7.145], [8.06, 0.193, 2.331], [3.571, 5.407, 6.977], [8.033, 5.862, 2.307], [6.432, 10.208, 7.227], [9.532, 3.016, 2.235], [2.566, 5.736, 2.34], [2.766, 3.269, 1.918], [2.792, 9.226, 3.159], [8.608, 5.527, 6.892], [7.233, 2.328, 3.584], [3.641, 9.799, 8.42], [3.61, 1.087, 4.028], [5.161, 5.399, 1.552], [8.838, 8.509, 1.69], [0.834, 4.948, 5.888], [0.007, 9.856, 3.224], [1.237, 1.355, 8.786], [4.995, 10.085, 1.537], [7.009, 6.884, 4.91], [2.643, 0.102, 0.026], [5.04, 8.107, 6.338], [1.578, 1.728, 5.684], [6.482, 9.52, 9.611], [5.099, 2.676, 2.132], [8.701, 8.745, 4.494], [9.905, 1.395, 4.728], [3.584, 4.297, 4.574], [1.107, 9.103, 0.996], [10.607, 7.279, 6.588], [0.248, 9.776, 8.327], [6.062, 4.707, 3.756], [7.417, 3.569, 1.071], [8.978, 3.07, 9.519], [5.457, 9.468, 4.131], [6.596, 2.186, 8.28], [9.087, 0.04, 10.318], [2.338, 7.294, 5.452], [3.457, 5.388, 9.982], [2.894, 9.772, 5.784], [3.518, 7.815, 0.5], [0.39, 10.019, 5.72], [0.792, 3.862, 3.659], [10.483, 2.881, 7.277], [5.524, 1.848, 5.525], [6.709, 1.189, 0.239], [2.087, 3.966, 8.374], [8.812, 0.581, 7.331], [0.154, 5.397, 8.739], [8.164, 5.705, 9.505], [9.008, 8.16, 9.73], [5.364, 7.2, 8.765], [8.144, 2.986, 6.297], [0.139, 1.849, 0.31], [1.271, 1.228, 2.558], [10.649, 6.718, 0.895], [4.13, 2.487, 10.068], [4.47, 6.83, 3.943], [1.947, 7.319, 8.324], [5.946, 4.31, 9.757], [7.442, 0.186, 5.018], [8.99, 4.719, 4.403]], "Sc": [[3.514, 2.413, 5.547], [5.642, 0.954, 3.68], [6.963, 9.724, 0.905], [0.514, 10.606, 10.29], [8.442, 6.75, 0.531], [3.246, 1.06, 8.975], [6.294, 6.665, 2.853], [1.901, 5.997, 0.39], [8.741, 1.923, 0.531], [1.658, 5.75, 4.161], [5.281, 5.607, 5.587], [6.941, 8.923, 5.583], [5.045, 6.49, 10.558]], "Ta": [[9.017, 10.583, 3.899], [10.562, 8.156, 2.161], [1.715, 5.618, 7.468], [7.858, 3.919, 2.955], [0.853, 2.941, 1.948], [5.24, 8.93, 8.165], [7.062, 1.505, 6.619], [4.062, 4.362, 2.705], [5.763, 2.76, 0.356], [3.895, 8.504, 4.705], [3.23, 9.484, 1.242]], "Zr": [[9.065, 6.694, 5.171], [0.317, 3.277, 9.33], [7.622, 4.138, 8.223], [9.393, 6.823, 8.286], [1.69, 0.234, 4.235], [1.443, 8.657, 6.874], [0.116, 0.842, 7.062], [10.217, 3.37, 5.345], [8.316, 9.782, 8.656], [4.268, 4.066, 8.478]]}}, "run_times": ["melt and quench on the learned potential PET-MAD-S 1.6 (with VASP's single points, to correct its pressure), 6 runs (98 to 101 atoms): 6,114 to 7,599 s each on 4 vCPUs (AMD EPYC).", "r²SCAN+rVV10 relaxation in VASP, 6 runs (98 to 101 atoms): 369 to 1,261 s each on 16 vCPUs (AMD EPYC).", "r²SCAN response to a field in VASP, 4 runs (98 to 101 atoms): 1,568 to 2,919 s each on 16 vCPUs (AMD EPYC, Intel Xeon).", "r²SCAN+rVV10 force constants in VASP, 4 runs (98 to 101 atoms): 530 to 969 s each on 16 vCPUs (AMD EPYC).", "r²SCAN+rVV10 elastic constants in VASP, 6 runs (98 to 101 atoms): 953 to 1,431 s each on 16 vCPUs (AMD EPYC).", "HSE06 levels in VASP, 4 runs (98 to 101 atoms): 218 to 714 s each on 16 vCPUs (AMD EPYC).", "r²SCAN optical spectrum in VASP, 4 runs (98 to 101 atoms): 467 to 1,326 s each on 16 vCPUs (AMD EPYC)."]}